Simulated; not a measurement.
{"formula": "Zn2SeS", "space_group": "R3m", "property": "second-order optical susceptibility", "method": {"name": "r²SCAN perturbation theory to third order, for the electrons at low frequency with the ions held", "program": "The DFT code, with our own scripts for the figures over directions", "known_error": "In our tests on 17 crystals with gaps over 1.5 eV in r²SCAN, a main entry was typically 15% from the one measured with infrared light and at worst 3 times it, in NaNO₂, and small entries were far rougher."}, "notes": ["The response has local fields but no excitons, and keeps r²SCAN's own gap, which is about 2.0 eV on its k-mesh, though a mesh can miss the band edges.", "d is half of χ⁽²⁾, in Voigt's notation with x along a and z along c. Symmetry, and Kleinman's at low frequency, gives the entries that aren't listed, and all change sign in the inverted crystal.", "A powder's d is Kurtz and Perry's root mean square over orientations, which ignores phase matching. The largest d is a size, without its sign.", "The remaining notes are on the crystal's structure and ground state.", "The gap in r²SCAN is typically 20 to 30% too narrow, by our tests."], "values": {"powder_d_pm_per_V": 12.8, "largest_d_with_pump_and_harmonic_polarised_alike_pm_per_V": 18.3, "light_polarised_for_that_d": "along c", "d_pm_per_V": {"d33": 18.3, "d22": -12.4, "d31": -8.48}, "refractive_indices_for_light_polarised": {"across c": 2.433, "along c": 2.428}, "miller_ratio_pm_per_V": 0.108}, "structure": {"cell": {"a": 3.908, "c": 19.163}, "sites": [["Zn", "3a", 0, 0, 0], ["Zn", "3a", 0, 0, 0.4926], ["Se", "3a", 0, 0, 0.6207], ["S", "3a", 0, 0, 0.1216]], "relaxed_in": "r²SCAN", "starting_structure": "a calculated one from the Materials Project"}, "ground_state": {"method": "r²SCAN", "program": "dft", "energy_above_hull_meV_per_atom": 13, "magnetic_order": "none"}, "notes_on_the_results": {"notes": ["Miller's ratio is the powder's d over the cube of the mean linear susceptibility. The run bounds its own numerical error at 0.01 pm/V in an entry of d."]}, "run_times": {"this_property": ["r²SCAN DFPT Raman tensors and χ⁽²⁾ with their ground state (4 atoms, 6×6×6 k-mesh, 10×10×10 k-mesh for the density and further k-points of its own for the field's response): 62 s on 16 vCPUs (AMD EPYC)."]}}